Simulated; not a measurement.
{"reaction": "Sc(tBu)3 → Sc(tBu)2 + tBu", "what": "Loss of tBu from tris(tert-butyl)scandium as a radical, in the gas", "ligands": {"tBu": "tert-butyl"}, "about": "Each species is calculated as one uncharged molecule in vacuum, in its lowest form found, whatever its form in a real solid, liquid or vapour. Molecules are chosen to fill series, and some have never been made.", "series": ["Loss of tBu from M(tBu)3 as a radical, in the gas", "Loss of X from ScX3 as a radical, in the gas", "Loss of tBu from Sc(tBu)Z2 as a radical, in the gas"], "method": {"program": "The DFT code, in Gaussian basis sets, with all electrons and scalar relativity (X2C).", "structures": "Shapes, conformers and spins were searched with the learned potential OrbMol-v2. The lowest few of each spin were then relaxed in PBE0-D3(BJ), which also gave the harmonic vibrations. That used x2c-TZVPPall on C and H, and the energies' basis on other atoms.", "energies": "Single points on those structures, each with a search for lower electronic states, in x2c-TZVPPall (quadruple zeta from K on) with added diffuse functions, and with no counterpoise correction. Open shells are unrestricted, and so is a singlet where that lowers it. Each species has the spin that is lowest in ωB97M-V, which is the main method. ωB97M(2) is a double hybrid. Its second-order term can fail badly for a partly filled d shell, above all in the first row.", "CCSD(T)": "On restricted Hartree–Fock orbitals, in x2c-TZVPPall, plus MP2's change on going to x2c-QZVPPall with added diffuse functions. Hf to Hg instead have cc-pwCVTZ-PP and cc-pwCVQZ-PP, with core potentials. The valence is correlated, with any shells just under it, and the rest is frozen. It isn't extrapolated to a complete basis.", "thermal_terms": "An ideal gas at 1 bar, of rigid rotors with PBE0-D3(BJ)'s unscaled harmonic vibrations. The entropy of modes under about 100 cm⁻¹ is damped by Grimme's formula. Only one conformer counts, so entropies and free energies of floppy molecules are rough. All the methods share these terms, and the spin–orbit shift.", "charges_and_bond_orders": "Intrinsic charges and spin populations come from the DFT code's own form of intrinsic atomic orbitals, and bond orders are Wiberg–Mayer indices in similar orbitals.", "spin_orbit_coupling": "Only degenerate radicals' first-order lowering is counted, from their PBE0 orbitals, or for a free atom from the DFT code's built-in PBE atom."}, "check_against_measurements": "This reaction counts as unchecked, as the check had too few cases like it. On 30 measured transition metals' bond enthalpies (nearly all to F, Cl or methyl, and none of them to Zr or Hf), ωB97M-V is off by a mean of 18 kJ/mol (4.8%), and passes the marks that were set beforehand.", "check_of_the_search": "Of 139 random reactions that were searched again, with 2.5 times the effort and other random starts, 0 of 263 species and 2 of 32 saddles came out over 4 kJ/mol lower. The largest fall in a barrier was 41 kJ/mol (13%). The reaction enthalpies moved by a mean of 0.1 kJ/mol (0.04%). That leaves out 1 whose repeat hadn't ended.", "products_less_reactants": {"enthalpy_at_298_K_kJ_per_mol": {"ωB97M-V": 259.9, "PBE0-D3(BJ)": 243.2, "r²SCAN-D4": 235.1, "ωB97M(2)": 257.9, "CCSD(T)": 269.8}, "agreement": "The 5 values agree on its sign. They span 35 kJ/mol, or 13% of ωB97M-V's.", "its_parts_kJ_per_mol": {"ωB97M-V electronic energy": 264.8, "spin–orbit shift": 0.0, "PBE0-D3(BJ) zero-point energy": -6.1, "heating to 298 K": 1.2}, "PBE0-D3(BJ)_entropy_at_298_K_J_per_mol_K": 209, "ωB97M-V_Gibbs_energy_at_1_bar_kJ_per_mol": {"298 K": 198, "500 K": 155, "700 K": 113}, "D3(BJ)_dispersion's_part_of_PBE0's_value_kJ_per_mol": 28.4}, "the_broken_bond_in_PBE0-D3(BJ)": {"ligand": "tBu", "distances_Å": {"Sc–C": 2.167}, "bond_order": 0.65, "relaxed_force_constant_N_per_m": 176, "ligand's_intrinsic_charge_e": -0.39, "ligand's_Bader_charge_e": -0.59, "electronic_energy_to_part_the_unrelaxed_fragments_kJ_per_mol": 285, "their_relaxation_afterwards_kJ_per_mol": {"the rest": -9, "the ligand": -28}}, "ceilings_on_the_rate": {"method": "A rough ceiling, as no path was searched: the equilibrium constant, times the rate at which the two products would rejoin if every collision of hard spheres 5 Å across did so, and at most kT/h. A barrier to rejoining, a change of spin or the need to line up makes the real rate lower, perhaps by powers of ten. It's the forward rate alone, in the high-pressure limit, so a small molecule at a reactor's pressure can be far slower, and a surface far faster. The rates aren't checked against measurements, and an error of 10 kJ/mol changes one 8-fold at 300 °C. The methods share their entropies, whose error can be tenfold too, and isn't in the spread.", "200 °C": {"log10_of_the_rate_per_s": {"ωB97M-V": -7.9, "PBE0-D3(BJ)": -6.1, "r²SCAN-D4": -5.2, "ωB97M(2)": -7.7, "CCSD(T)": -9.0}, "spread_across_methods_in_powers_of_ten": 3.8, "in_ωB97M-V": {"set_by": "the products' parting", "ΔH_kJ_per_mol": 258, "log10_of_the_prefactor_of_exp(−ΔH/RT)_per_s": 20.5}}, "300 °C": {"log10_of_the_rate_per_s": {"ωB97M-V": -3.0, "PBE0-D3(BJ)": -1.5, "r²SCAN-D4": -0.7, "ωB97M(2)": -2.8, "CCSD(T)": -3.9}, "spread_across_methods_in_powers_of_ten": 3.2, "in_ωB97M-V": {"set_by": "the products' parting", "ΔH_kJ_per_mol": 256, "log10_of_the_prefactor_of_exp(−ΔH/RT)_per_s": 20.4}}, "400 °C": {"log10_of_the_rate_per_s": {"ωB97M-V": 0.5, "PBE0-D3(BJ)": 1.8, "r²SCAN-D4": 2.4, "ωB97M(2)": 0.7, "CCSD(T)": -0.3}, "spread_across_methods_in_powers_of_ten": 2.7, "in_ωB97M-V": {"set_by": "the products' parting", "ΔH_kJ_per_mol": 255, "log10_of_the_prefactor_of_exp(−ΔH/RT)_per_s": 20.3}}}, "species": [{"species": "Sc(tBu)3", "name": "tris(tert-butyl)scandium", "formula": "C12H27Sc", "spin": "singlet", "starts_relaxed": {"by the learned potential": 32, "by DFT, until clearly higher": 2}, "in_PBE0-D3(BJ)": {"bonds_to_the_centre": [{"ligand": "tBu", "count": 3, "distances_Å": {"Sc–C": 2.167}, "bond_order": 0.65, "relaxed_force_constant_N_per_m": 176, "ligand's_intrinsic_charge_e": -0.39}], "angles_degrees": {"C–Sc–C": [120]}, "centre's_charge_e": {"intrinsic": 1.16, "Bader": 1.76}, "dipole_moment_D": 0.0, "highest_filled_level_eV": -5.14, "orbital_gap_eV": 4.42, "zero_point_energy_kJ_per_mol": 933.3, "entropy_at_298_K_J_per_mol_K": 592, "strongest_harmonic_infrared_bands_[cm⁻¹,km/mol]": [[512, 131], [2857, 189], [2956, 400], [2974, 669], [3091, 201]], "atoms_Å": "Sc 0.000 0.000 0.000; C -0.524 1.855 1.799; C -1.462 0.723 1.427; C -2.909 1.139 1.393; C -1.212 -0.502 2.285; H -0.802 2.786 1.299; H -0.474 2.060 2.879; H 0.540 1.647 1.540; H -3.551 0.322 1.052; H -3.290 1.454 2.378; H -3.067 1.979 0.710; H -1.159 -0.291 3.365; H -0.230 -0.988 2.083; H -1.985 -1.260 2.135; C 0.126 -0.731 -3.339; C -0.554 -0.269 -2.078; C -0.999 1.179 -2.135; C -1.691 -1.175 -1.647; H 0.499 -1.755 -3.240; H -0.539 -0.718 -4.218; H 0.985 -0.100 -3.584; H -1.222 1.611 -1.132; H -0.238 1.813 -2.598; H -1.941 1.339 -2.682; H -2.631 -1.009 -2.196; H -1.427 -2.230 -1.759; H -1.997 -1.024 -0.586; C 2.783 -0.407 1.945; C 2.017 -0.453 0.650; C 2.557 0.501 -0.398; C 1.871 -1.856 0.092; H 2.326 -1.051 2.703; H 2.809 0.605 2.359; H 3.830 -0.734 1.839; H 1.840 0.695 -1.228; H 3.447 0.128 -0.928; H 2.816 1.469 0.038; H 2.763 -2.223 -0.439; H 1.073 -1.941 -0.681; H 1.636 -2.577 0.880"}}, {"species": "Sc(tBu)2", "name": "bis(tert-butyl)scandium", "formula": "C8H18Sc", "spin": "doublet", "⟨S²⟩_in_ωB97M-V": 0.751, "starts_relaxed": {"by the learned potential": 32, "by DFT, until clearly higher": 4}, "in_PBE0-D3(BJ)": {"bonds_to_the_centre": [{"ligand": "tBu", "count": 2, "distances_Å": {"Sc–C": 2.147}, "bond_order": 0.72, "relaxed_force_constant_N_per_m": 162, "ligand's_intrinsic_charge_e": -0.38}], "angles_degrees": {"C–Sc–C": [114]}, "centre's_charge_e": {"intrinsic": 0.76, "Bader": 1.23}, "centre's_intrinsic_spin_population": 0.97, "dipole_moment_D": 0.49, "highest_filled_level_eV": -3.87, "orbital_gap_eV": 2.46, "zero_point_energy_kJ_per_mol": 621.2, "entropy_at_298_K_J_per_mol_K": 488, "strongest_harmonic_infrared_bands_[cm⁻¹,km/mol]": [[504, 59], [2816, 59], [2963, 246], [2979, 543], [3102, 83]], "atoms_Å": "Sc 0.000 0.000 0.000; C -2.216 -0.047 1.389; C -1.435 -1.277 0.960; C -2.311 -2.388 0.443; C -0.532 -1.716 2.101; H -1.564 0.843 1.564; H -2.959 0.255 0.646; H -2.728 -0.174 2.355; H -2.936 -2.054 -0.390; H -1.711 -3.229 0.085; H -2.988 -2.783 1.217; H -0.012 -2.649 1.873; H 0.250 -0.972 2.344; H -1.088 -1.858 3.041; C 3.100 -1.121 0.611; C 1.925 -0.902 -0.304; C 1.408 -2.191 -0.922; C 2.203 0.102 -1.408; H 3.964 -1.563 0.088; H 2.843 -1.800 1.429; H 3.443 -0.184 1.059; H 2.081 -2.577 -1.703; H 1.272 -2.975 -0.175; H 0.431 -2.066 -1.427; H 1.279 0.424 -1.946; H 2.676 1.014 -1.034; H 2.832 -0.304 -2.215"}}, {"species": "tBu", "name": "tert-butyl radical", "formula": "C4H9", "smiles": "C[C](C)C", "spin": "doublet", "⟨S²⟩_in_ωB97M-V": 0.754}], "run_times": ["search over shapes, conformers and spins, with the learned potential OrbMol-v2, 3 runs (13 to 40 atoms): 9 to 179 s each on 4 vCPUs (AMD EPYC, Intel Xeon).", "PBE0-D3(BJ) relaxations and vibrations, in the DFT code, 2 runs (27 to 40 atoms): 756 to 800 s each on 16 vCPUs (AMD EPYC).", "single points in four functionals, with PBE0's charges and bond orders, in the DFT code, 2 runs (27 to 40 atoms): 337 to 455 s each on 16 vCPUs (AMD EPYC).", "PBE0-D3(BJ) relaxations and vibrations, in the DFT code (13 atoms): 42 s on 4 vCPUs (AMD EPYC).", "single points in four functionals, with PBE0's charges and bond orders, in the DFT code (13 atoms): 39 s on 4 vCPUs (AMD EPYC).", "CCSD(T) in a triple-zeta basis, and MP2 in a quadruple-zeta one, in the DFT code, 2 runs (27 to 40 atoms): 90 to 103 s each on one H200.", "CCSD(T) in a triple-zeta basis, and MP2 in a quadruple-zeta one, in the DFT code (13 atoms): 83 s on 8 vCPUs (AMD EPYC).", "PBE0-D3(BJ) single points of the two unrelaxed fragments, in the DFT code (27 atoms): 18 s on 16 vCPUs (AMD EPYC)."]}